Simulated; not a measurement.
{"formula": "CeRhIn5", "space_group": "P4/mmm", "property": "relaxed structure and ground state", "method": {"name": "LDA", "program": "dft", "in_general": "The crystal is relaxed with density functional theory in a plane-wave PAW code, using LDA, the local density approximation, with spin. DFT starts from a learned potential's guess (PET-MAD or PET-OMat) where that lies near the starting structure, and from the starting structure too where the guess goes far. A few collinear magnetic orders are tried wherever a moment survives, and the relaxation keeps the starting symmetry unless such an order lowers it. All this is at 0 K, for perfectly ordered crystals, without zero-point energy, spin–orbit coupling, a Hubbard U or long-range dispersion forces.", "caveats": ["Its PAW files were made for PBE, and in tests two programs' LDA formation energies typically differed by 0.01 eV per atom, and by 0.02 in oxides."]}, "notes": ["Ce's 4f electrons are in the valence. Functionals often place such levels poorly, and we haven't tested LDA on them."], "structure": {"cell": {"a": 4.584, "c": 7.354}, "sites": [["Ce", "1a", 0, 0, 0], ["Rh", "1b", 0, 0, 0.5], ["In", "1c", 0.5, 0.5, 0], ["In", "4i", 0, 0.5, 0.3019]], "relaxed_in": "LDA", "starting_structure": "a calculated one from the Materials Project", "before_relaxation": {"space_group": "P4/mmm", "cell": {"a": 4.696, "c": 7.536}, "sites": [["Ce", "1a", 0, 0, 0], ["Rh", "1b", 0, 0, 0.5], ["In", "1c", 0.5, 0.5, 0], ["In", "4i", 0, 0.5, 0.3048]]}}, "values": {"volume_Å3_per_atom": 22.08, "density_g_per_cm3": 8.78, "formation_energy_eV_per_atom": -0.467, "band_gap_eV": 0.0, "magnetic_order": "ferromagnetic", "net_spin_moment_μB_per_formula_unit": 0.65, "largest_atomic_spin_moment_μB": 0.52}, "notes_on_the_results": {"notes": ["Relaxed CeRhIn₅: space group P4/mmm, 7 atoms in the primitive cell, 22.08 Å³ per atom, 8.78 g/cm³", "Neighbours: Ce has 12 In (8 at 3.19 and 4 at 3.24 Å). Rh has 8 In at 2.72 Å [cube]. In1 has 8 In at 3.19 Å and 4 Ce at 3.24 Å [cuboctahedron]. In2 has 2 Rh at 2.72 Å, 7 In (1 at 2.91, 2 at 3.19 and 4 at 3.24 Å) and 2 Ce at 3.19 Å. The shortest Ce–Rh distance is 3.68 Å.", "Formation energy: −0.467 eV per atom, from fcc Ce (space group Fm-3m), fcc Rh (space group Fm-3m) and tetragonal In (space group I4/mmm).", "Magnetism: ferromagnetic, with a net moment of 0.65 μB per formula unit (μ₀M = 0.049 T). The moments within atomic spheres, whose radii are about 0.4 of each atom's shortest bond and so grow with it, are Ce 0.52 μB.", "This is the lowest state found from seven collinear starts. On the structure relaxed from parallel spins, rougher runs with fewer k-points give the states these energies in meV per Ce, by the share of Ce–Ce pairs that are opposed: parallel with another filling of the orbitals, −10.5; half at 4.58 Å and all at 7.35 Å (0.3 μB on Ce), −5.1; none at 4.58 Å and all at 7.35 Å (0.3 μB on Ce), −4.6; parallel, 0. With the full k-points, and relaxed only where that promised a gain, the best other state lies 5.4 meV per Ce higher. The list leaves out further states, from +0.1 up.", "Band gap (LDA): none, so it is a metal. The density of states at the Fermi level, averaged over about 0.1 eV, is 1.00 per eV per atom. Its spin polarisation is 41%, in favour of the majority spin."]}, "run_times": {"this_calculation": ["LDA single point, 12 runs: from 7 s (7 atoms, 192 k-points, light settings) to 4.0 min (14 atoms, 128 k-points, spin-polarised, light settings) on 4 vCPUs (Intel Xeon), summing to 17 min.", "LDA single point, 5 runs (spin-polarised): from 20 s (7 atoms, 256 k-points, light settings) to 2.9 min (14 atoms, 288 k-points) on 16 vCPUs (AMD EPYC), summing to 4.8 min.", "LDA relaxation (7 atoms, 256 k-points, spin-polarised, 5 steps): 2.4 min on 4 vCPUs (Intel Xeon).", "LDA single point with band energies, 2 runs (7 atoms, 576 k-points, bands at 157 k-points, spin-polarised): 20 to 67 s each on 16 vCPUs (AMD EPYC).", "Together these used 2.9 vCPU-hours."]}}